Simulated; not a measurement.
{"formula": "LuBr2Cl", "space_group": "C2", "property": "refractive index and optical absorption", "method": {"name": "r²SCAN+rVV10 by independent particles, moved to HSE06's gap, without excitons, local fields, phonons or spin–orbit coupling", "program": "dft", "known_error": "In our tests on 54 crystals with direct gaps over 1.2 eV, it missed the refractive index measured below the gap by 3% on average, while Abbe numbers were about a quarter too high, and absorption near the edge was often only half the measured."}, "notes": ["Local fields would lower the index and the absorption most for light polarised perpendicular to its layers. In our tests on four layered semiconductors, that index less the one within the layers was 0.2 to 0.6 too high, so a large birefringence may be half the real one, and a small one many times too small or of the wrong sign.", "The onsets rest on HSE06's gap, which is too narrow in such halides, and leave out excitons, which lower a real edge and so take back part of that error. In our tests on five, that gap lay from 1.5 eV under the measured edge of absorption to 0.3 above it.", "Coordinates of k are in the reciprocal axes of the conventional cell.", "The remaining notes are on the crystal's structure and ground state.", "The gap of a halide in r²SCAN+rVV10 is typically 25 to 35% too narrow, by our tests."], "structure": {"cell": {"a": 6.757, "b": 11.89, "c": 6.596, "beta": 108.73}, "sites": [["Lu", "2a", 0, 0, 0], ["Lu", "2a", 0, 0.3343, 0], ["Br", "4c", 0.2303, 0.1663, 0.2538], ["Br", "4c", 0.2485, 0.3406, 0.745], ["Cl", "4c", 0.2506, 0.4852, 0.226]], "relaxed_in": "r²SCAN+rVV10", "starting_structure": "a guess, made by putting other elements into another crystal's structure, and relaxing or resizing it with learned potentials"}, "values": {"refractive_index_at_long_wavelengths": 1.84, "electronic_permittivity": 3.4, "refractive_index_at_589_nm": 1.88, "refractive_index_at_589_nm_by_polarisation": {"along c": 1.86, "perpendicular to the bc plane": 1.89, "along b": 1.9}, "birefringence_at_long_wavelengths": 0.033, "birefringence_at_589_nm": 0.037, "abbe_number": 33, "onset_of_direct_absorption_at_1_per_μm_eV": 5.56, "onset_above_band_gap_eV": 0.32, "onset_of_direct_absorption_at_10_per_μm_eV": 5.88, "direct_absorption_at_589_nm_per_μm": 0, "efficiency_of_an_ideal_solar_cell_0.5_μm_thick_by_direct_absorption_percent": 0.0}, "ground_state": {"method": "r²SCAN+rVV10", "program": "dft", "energy_above_hull_meV_per_atom": 2, "magnetic_order": "none"}, "notes_on_the_results": {"notes": ["Every transition is moved up by 0.80 eV, which makes the least direct gap 5.34 eV, as in HSE06. The band gap in HSE06 is 5.24 eV, and without phonons nothing is absorbed between the two.", "The transition across r²SCAN+rVV10's least direct gap, at the zone-boundary point k = (0, 1, 0), is weak: its Kane energy 2|p|²/m is 0.19 eV, as a mean over polarisations. The first transition at that point whose mean Kane energy is 1 eV or more lies 0.64 eV higher.", "Some polarisation reaches 1 per μm at 5.44 eV, and at 5.64 eV all of them do, a spread of 0.20 eV. The first polarisation lies at 52° from a and the last along b, 90° apart.", "Up to 12 eV, the mean ε₂, smoothed by 0.1 eV, has peaks of 5.3 at 6.4 eV and 5.5 at 8.9 eV.", "Spin–orbit coupling, which is left out, narrows the band gap by 0.11 eV, but hardly changes the least direct one."]}, "run_times": {"this_property": ["HSE06 single point with band energies (8 atoms, 3×3×3 k-mesh, bands at 5 k-points): 13 s on 16 vCPUs (Intel Xeon).", "r²SCAN+rVV10 single point with independent-particle optics (8 atoms, 80 k-points, 101 bands, k·p interpolation between the k-points): 1.7 min on 4 vCPUs (Intel Xeon).", "r²SCAN+rVV10 single point with independent-particle optics (8 atoms, 80 k-points, 1 k-point for the optics, 35 empty bands): 64 s on 4 vCPUs (Intel Xeon).", "Together these used 15 vCPU-minutes."]}}